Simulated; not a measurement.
{"formula": "CaPd2GaGe", "space_group": "P4/nmm", "property": "orbital make-up of the electronic states", "method": {"name": "r²SCAN, with Löwdin's projections of the states", "program": "our DFT code", "known_error": "In our tests on 61 crystals, our DFT code and VASP agreed within 0.05 eV on a centre and 1 point on a share nine times in ten, but another choice of orbitals often changes a share by 10 to 60% of itself, and typically moves a centre by 0.1 eV, or by 0.3 for an early metal's d and 0.7 for a metal's p."}, "notes": ["Our DFT code projects the states on free atoms' orbitals, made orthogonal by Löwdin's method, and our own script averages over energy, so counts and shares are approximate.", "A shell's centre is the mean energy of the middle 80% of its filled states, over all its element's atoms, and its marks are the means around their 10% and 90% points. Its count includes its share of the bonds, so a formally empty shell has one too.", "Energies are from the Fermi level, and states are counted down to −12 eV, or −17 for Ga 4s, Ga 4p, Ge 4s and Ge 4p. A shell may have gaps between its marks, so its centre is a mean and needn't be a level. Weight in a distant band can pull a mark far out, and the centre too.", "Densities of states are of both spins, and are converged to about 5%, except beside narrow peaks and in dips. Those at the Fermi level are averaged over about 0.1 eV, so beside a steep edge they take in its tail.", "The rest of the states lies in shells that aren't named, such as most elements' outer s, or in no orbital, as between the atoms. Most metals' empty p shells aren't projected on, so their neighbours' counts and shares take in part of that weight.", "The empty d shell of Ca is projected on for the shares, and not for the counts.", "The d shell of Ca is wide enough to take in part of the neighbours' states, so its weight at the Fermi level can be too high."], "structure": {"origin_choice": 2, "cell": {"a": 4.225, "c": 10.486}, "sites": [["Ca", "2c", 0.25, 0.25, 0.2466], ["Pd", "2a", 0.75, 0.25, 0], ["Pd", "2c", 0.25, 0.25, 0.6357], ["Ga", "2b", 0.75, 0.25, 0.5], ["Ge", "2c", 0.25, 0.25, 0.871]], "relaxed_in": "r²SCAN", "starting_structure": "a calculated one from the Open Quantum Materials Database"}, "values": {"filled_shells": {"Pd 4d": {"electrons_per_atom": 9.3, "centre_eV": -3.63, "lower_mark_eV": -5.1, "upper_mark_eV": -2.2}, "Ga 4s": {"electrons_per_atom": 1.2, "centre_eV": -6.5, "lower_mark_eV": -8.9, "upper_mark_eV": -1.5}, "Ga 4p": {"electrons_per_atom": 2.3, "centre_eV": -3.06, "lower_mark_eV": -7.1, "upper_mark_eV": -0.3}, "Ge 4s": {"electrons_per_atom": 1.5, "centre_eV": -8.99, "lower_mark_eV": -10.1, "upper_mark_eV": -2.6}, "Ge 4p": {"electrons_per_atom": 3.1, "centre_eV": -3.25, "lower_mark_eV": -5.3, "upper_mark_eV": -0.4}}, "states_at_the_fermi_level_per_eV_per_atom": 0.52, "mean_states_per_eV_per_atom_in_ranges_from_the_fermi_level": {"−1.5 to 0 eV": 0.42, "−0.3 to 0 eV": 0.54, "0 to 0.3 eV": 0.51, "0 to 1.5 eV": 0.41}, "shares_at_the_fermi_level_percent": {"Pd 4d": 24, "Ge 4p": 24, "Ga 4p": 23, "Ca 3d": 17, "Ga 4s": 2, "Ge 4s": 2, "the rest": 8}, "states_at_the_fermi_level_per_eV_per_atom_of_its_element": {"Ca 3d": 0.43, "Pd 4d": 0.31, "Ga 4s": 0.063, "Ga 4p": 0.6, "Ge 4s": 0.057, "Ge 4p": 0.61}}, "ground_state": {"method": "r²SCAN", "program": "our DFT code", "energy_above_hull_meV_per_atom": 26, "magnetic_order": "none"}, "notes_on_the_results": {"notes": ["Within 1.5 eV of the Fermi level the density of states, per eV and atom and averaged over about 0.1 eV, is highest (0.59) at −0.35 eV. Within 1.5 eV of the Fermi level it is lowest (0.26) at −1.35 eV."]}, "run_times": {"this_property": ["Our DFT code, r²SCAN single point with density of states, 2 runs (10 atoms, 324 k-points, 1,792-point k-mesh for the density of states): 20 to 21 s each on 16 vCPUs (AMD EPYC).", "Of these, the runs added for the analysis of the shells (methods run: r²SCAN) used 5.3 vCPU-minutes.", "Of these, the runs added for the analysis of the Fermi level (methods run: r²SCAN) used 5.6 vCPU-minutes.", "A calculation may also rest on runs that weren't added for it."]}}